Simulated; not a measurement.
{"formula": "Sr2ZnBiSb", "space_group": "Cmc2_1", "property": "orbital make-up of the electronic states", "method": {"name": "r²SCAN+rVV10, with Löwdin's projections of the states", "program": "our DFT code", "known_error": "In our tests on 61 crystals, our DFT code and VASP agreed within 0.05 eV on a centre and 1 point on a share nine times in ten, but another choice of orbitals often changes a share by 10 to 60% of itself, and typically moves a centre by 0.1 eV, or by 0.3 for an early metal's d and 0.7 for a metal's p."}, "notes": ["Our DFT code projects the states on free atoms' orbitals, made orthogonal by Löwdin's method, and our own script averages over energy, so counts and shares are approximate.", "A shell's centre is the mean energy of the middle 80% of its filled states, over all its element's atoms, and its marks are the means around their 10% and 90% points. Its count includes its share of the bonds, so a formally empty shell has one too.", "In our tests against measurement (in arXiv:1505.05245 and arXiv:2007.11150), r²SCAN put the d states of Zn and Cd 1.6 to 3.2 eV too high.", "Energies are from the valence-band top, and states are counted down to −17 eV. A shell may have gaps between its marks, so its centre is a mean and needn't be a level. Weight in a distant band can pull a mark far out, and the centre too.", "The shares of the highest filled and the lowest empty state are means over any states that are degenerate with them. Those within 0.3 eV can differ, since a flatter band nearby can outweigh that state.", "The rest of the states lies in shells that aren't named, such as most elements' outer s, or in no orbital, as between the atoms. At the lowest empty state it is so large that the named shells are a poor description. Most metals' empty p shells aren't projected on, so their neighbours' counts and shares take in part of that weight.", "The empty d shell of Sr is projected on for the shares, and not for the counts.", "The d shell of Sr is wide enough to take in part of the neighbours' states, so its weight in the filled states can be too high.", "These states are calculated without spin–orbit coupling, which would split Bi 6p and Sb 5p, and could mix or swap the make-up of the band edges.", "The remaining notes are on the crystal's structure and ground state.", "The ground state's two gaps alone don't show whether spin–orbit coupling has inverted the bands.", "Without spin–orbit coupling, the gap in r²SCAN+rVV10 of a compound of Pb, Bi or Po can be far wider than the real one, as it is in PbTe and Bi₂Te₃.", "With spin–orbit coupling a gap in r²SCAN+rVV10 is usually too narrow, unless the bands are inverted, so it needn't be nearer the real one than the gap without."], "values": {"filled_shells": {"Zn 3d": {"electrons_per_atom": 10.0, "centre_eV": -7.4, "lower_mark_eV": -7.5, "upper_mark_eV": -7.3}, "Bi 6s": {"electrons_per_atom": 1.8, "centre_eV": -10.54, "lower_mark_eV": -10.8, "upper_mark_eV": -8.8}, "Bi 6p": {"electrons_per_atom": 4.8, "centre_eV": -1.76, "lower_mark_eV": -3.7, "upper_mark_eV": -0.8}, "Sb 5s": {"electrons_per_atom": 1.8, "centre_eV": -9.13, "lower_mark_eV": -9.5, "upper_mark_eV": -6.3}, "Sb 5p": {"electrons_per_atom": 4.8, "centre_eV": -1.98, "lower_mark_eV": -4.0, "upper_mark_eV": -0.9}}, "shares_within_0.3_eV_of_the_valence_band_top_percent": {"Bi 6p": 53, "Sb 5p": 29, "Sr 4d": 14, "Zn 3d": 1, "the rest": 3}, "shares_within_0.3_eV_of_the_conduction_band_bottom_percent": {"Sr 4d": 46, "Bi 6p": 10, "Sb 5p": 8, "Sb 5s": 4, "Bi 6s": 1, "the rest": 30}, "shares_of_the_highest_filled_state_percent": {"Bi 6p": 66, "Sb 5p": 23, "Sr 4d": 8, "Zn 3d": 1, "the rest": 2}, "shares_of_the_lowest_empty_state_percent": {"Sr 4d": 19, "Bi 6p": 18, "Sb 5s": 14, "Bi 6s": 5, "the rest": 44}}, "structure": {"cell": {"a": 4.679, "b": 17.46, "c": 7.987}, "sites": [["Sr", "4a", 0, 0.0253, 0], ["Sr", "4a", 0, 0.2111, 0.3285], ["Zn", "4a", 0, 0.4117, 0.1529], ["Bi", "4a", 0, 0.4302, 0.7851], ["Sb", "4a", 0, 0.1632, 0.7295]], "relaxed_in": "r²SCAN+rVV10", "starting_structure": "a calculated one from the Open Quantum Materials Database"}, "ground_state": {"method": "r²SCAN+rVV10", "program": "our DFT code", "energy_above_hull_meV_per_atom": 24, "magnetic_order": "none"}, "run_times": {"this_property": ["Our DFT code, r²SCAN+rVV10 single point with density of states, 2 runs (10 atoms, 196 k-points, 1,008-point k-mesh for the density of states): 65 to 66 s each on 16 vCPUs (AMD EPYC).", "Of these, the runs added for the analysis of the shells (methods run: r²SCAN+rVV10) used 18 vCPU-minutes.", "Of these, the runs added for the analysis of the band edges (methods run: r²SCAN+rVV10) used 17 vCPU-minutes.", "A calculation may also rest on runs that weren't added for it."]}}